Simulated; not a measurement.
{"formula": "CuNi2(PO4)2", "space_group": "P2_1/c", "property": "orbital make-up of the electronic states", "method": {"name": "r²SCAN+U (U = 2.4 eV on Ni), with Löwdin's projections of the states", "program": "our DFT code", "known_error": "In our tests on eleven compounds of Cr to Ni, VASP's U, which acts on other orbitals than our DFT code's, gave the d states 1 to 9 points more of the valence edge, in one made the lowest empty state another band's, and moved the d states' centre up by up to 0.4 eV and the anion's p down by up to 0.6 in the five where those were compared, while another choice of orbitals often changes a share by 10 to 60% of itself."}, "notes": ["Our DFT code projects the states on free atoms' orbitals, made orthogonal by Löwdin's method, and our own script averages over energy, so counts and shares are approximate.", "A shell's centre is the mean energy of the middle 80% of its filled states, over all its element's atoms, and its marks are the means around their 10% and 90% points. Its count includes its share of the bonds, so a formally empty shell has one too.", "What a shell has below the lowest energy that is counted, as in the 2s bands of N, O and F, is left out, so its count can be short.", "Energies are from the valence-band top, and states are counted down to −12 eV. A shell may have gaps between its marks, so its centre is a mean and needn't be a level. Weight in a distant band can pull a mark far out, and the centre too.", "The U lowers the filled states of the shell that it acts on and raises the empty ones, so these figures depend on its size.", "The shares of the highest filled and the lowest empty state are means over any states that are degenerate with them. Those within 0.3 eV can differ, since a flatter band nearby can outweigh that state.", "The rest of the states lies in shells that aren't named, such as most elements' outer s, or in no orbital, as between the atoms. Most metals' empty p shells aren't projected on, so their neighbours' counts and shares take in part of that weight.", "The remaining notes are on the crystal's structure and ground state.", "r²SCAN+U can choose the wrong magnetic order, or give one to a crystal that really has none."], "caution": "The crystal's structure or ground state is in some doubt; see the notes after the results.", "structure": {"cell": {"a": 4.67, "b": 9.453, "c": 7.89, "beta": 125.63}, "sites": [["Cu", "2a", 0, 0, 0], ["Ni", "4e", 0.1763, 0.1247, 0.649], ["P", "4e", 0.3414, 0.6776, 0.3503], ["O", "4e", 0.0826, 0.584, 0.1598], ["O", "4e", 0.2195, 0.6699, 0.8258], ["O", "4e", 0.2963, 0.1748, 0.1163], ["O", "4e", 0.3874, 0.6121, 0.5458]], "relaxed_in": "r²SCAN+U (U = 2.4 eV on Ni)", "starting_structure": "a calculated one from the Materials Project"}, "values": {"filled_shells": {"Cu 3d": {"electrons_per_atom": 9.2, "centre_eV": -1.77, "lower_mark_eV": -4.4, "upper_mark_eV": -0.5}, "Ni 3d": {"electrons_per_atom": 8.2, "centre_eV": -2.79, "lower_mark_eV": -5.5, "upper_mark_eV": -1.1}, "P 3p": {"electrons_per_atom": 1.0, "centre_eV": -5.79, "lower_mark_eV": -7.0, "upper_mark_eV": -2.5}, "O 2p": {"electrons_per_atom": 5.1, "centre_eV": -3.61, "lower_mark_eV": -7.1, "upper_mark_eV": -0.8}}, "shares_within_0.3_eV_of_the_valence_band_top_percent": {"O 2p": 52, "Cu 3d": 38, "Ni 3d": 7, "the rest": 3}, "shares_within_0.3_eV_of_the_conduction_band_bottom_percent": {"Cu 3d": 65, "O 2p": 28, "P 3p": 1, "Ni 3d": 1, "the rest": 5}, "shares_of_the_highest_filled_state_percent": {"O 2p": 51, "Cu 3d": 38, "Ni 3d": 7, "the rest": 3}, "shares_of_the_lowest_empty_state_percent": {"Cu 3d": 70, "O 2p": 23, "P 3p": 1, "the rest": 7}, "other_spins_edge_below_the_valence_band_top_eV": 0.21, "other_spins_edge_above_the_conduction_band_bottom_eV": 1.6, "top_and_bottom_have_opposite_spins": false}, "ground_state": {"method": "r²SCAN+U", "program": "our DFT code", "energy_above_hull_meV_per_atom": 0, "magnetic_order": "ferrimagnetic"}, "notes_on_the_results": {"notes": ["The remaining notes are on the crystal's structure and ground state.", "The crystal has moments on Cu, which has no U, and in our tests on such compounds the gap in r²SCAN+U was typically a third of HSE06's."]}, "run_times": {"this_property": ["Our DFT code, r²SCAN+U single point with density of states (26 atoms, 72 k-points, 648-point k-mesh for the density of states, spin-polarised): 1.9 min on 16 vCPUs (AMD EPYC)."]}}